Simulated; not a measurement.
{"formula": "AgV2O6", "space_group": "P-1", "property": "electronic permittivity and Born charges", "method": {"name": "HSE06 perturbation theory, with the ions held, on the structure from r²SCAN, in its magnetic order", "program": "dft", "known_error": "In our tests of HSE06 on 15 magnetic insulators, beside four in which it gave no value or didn't finish, the electronic permittivity was typically 6% from the measured one, and no crystal's mean error was much over 10%, except in two compounds of Eu, whose values were 20 and 51% too high, but no tested crystal had a moment on a 4d or 5d metal."}, "notes": ["The indices and the reflectance, at normal incidence, hold well below the gap and above the vibrations, and the polarisability is by Clausius and Mossotti's relation. A single permittivity is a mean over directions, and the single index and the reflectance follow from the mean electronic permittivity. The principal indices are listed lowest first, and the birefringence is their spread.", "Tensors have x along a and y in the plane of a and b, and a Born tensor is that of the atom at its site's listed position, with a row for each direction of the field. An element's sites are numbered in the structure's order.", "The structure's stability wasn't tested in HSE06.", "The remaining notes are on the crystal's structure and ground state.", "r²SCAN can choose the wrong magnetic order, or give one to a crystal that really has none."], "caution": "Some of these results are doubtful; see the notes after them.", "structure": {"cell": {"a": 3.588, "b": 4.985, "c": 6.677, "alpha": 69.18, "beta": 87.1, "gamma": 69.72}, "sites": [["Ag", "1a", 0, 0, 0], ["V", "2i", 0.1712, 0.6275, 0.6398], ["O", "2i", 0.0142, 0.9533, 0.6991], ["O", "2i", 0.3109, 0.3908, 0.4337], ["O", "2i", 0.2815, 0.3469, 0.8779]], "relaxed_in": "r²SCAN", "starting_structure": "a calculated one, made by putting other elements into a structure from the Materials Project or the Crystallography Open Database and relaxing it with the learned potential PET-OMat"}, "values": {"electronic_permittivity": 6.88, "refractive_index": 2.62, "principal_refractive_indices": [2.312, 2.578, 2.94], "birefringence": 0.627, "reflectance_below_the_gap": 0.201, "electronic_polarisability_Å3_per_formula_unit": 16.5, "electronic_permittivity_tensor": [[5.81, 0.76, -0.19], [0.76, 7.76, 1.08], [-0.19, 1.08, 7.07]], "born_charges_e": [{"site": "Ag", "mean": 2.68, "tensor": [[1.92, 0.35, -0.02], [0.63, 3.09, 1.18], [-0.22, 0.4, 3.04]]}, {"site": "V", "mean": 6.07, "tensor": [[6.6, 0.43, -0.4], [0.05, 6.74, -0.98], [0.07, 0.94, 4.86]]}, {"site": "O1", "mean": -2.53, "tensor": [[-0.82, -0.29, -0.11], [-0.06, -4.66, -1.04], [-0.12, -1.38, -2.11]]}, {"site": "O2", "mean": -2.94, "tensor": [[-5.48, 0, 0.07], [-0.03, -1.64, -0.59], [-0.04, -0.99, -1.7]]}, {"site": "O3", "mean": -1.94, "tensor": [[-1.26, -0.31, 0.45], [-0.28, -1.99, 2.03], [0.2, 1.23, -2.58]]}]}, "ground_state": {"method": "r²SCAN", "program": "dft", "energy_above_hull_meV_per_atom": 17, "magnetic_order": "antiferromagnetic"}, "notes_on_the_results": {"notes": ["Where the gap without exact exchange is narrow or closed, as it is here, HSE06's electronic permittivity can be far off.", "The remaining notes are on the crystal's structure and ground state.", "The crystal's relaxation moved far from the starting structure.", "Without a U, the gap in r²SCAN of a compound with moments on an open d shell can be several times too narrow."]}, "run_times": {"this_property": ["HSE06 single point (18 atoms, 45 k-points, spin-polarised): 40 s on 16 vCPUs (AMD EPYC).", "HSE06 DFPT permittivity and Born charges with their ground state (18 atoms, 45 k-points, spin-polarised): 34 min on 32 vCPUs (AMD EPYC).", "Together these used 18 vCPU-hours."]}}